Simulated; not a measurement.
{"fragment": "H", "formula": "H", "covered_by": "Ir*, 30 in the cell, or 19.1 a nm²", "face": "IrSi(011)", "about": "Part of a network of reactions for the thermal atomic layer deposition of IrSi on itself. The slab was cut from the crystal at rev-vdW-DF2's lattice (a = 5.556, b = 3.295, c = 6.265 Å), and is 7.4 Å thick, with its lowest 50% of atoms held and Si outermost. In rev-vdW-DF2 it had the lowest surface energy, by only 1 to 3%, of 38 endings of 9 low-index faces that aren't polar, each in its smallest cell, at chemical potentials midway between those of the film's equilibria with its two neighbouring solids. In rev-vdW-DF2's tests of this slab with Cl, CO and an adatom, a finer k-mesh than the energies' moved an energy of adsorption by up to 0.03 eV (1.6%), and more held layers by 0.07 eV (4.1%), where the percentages are of those energies' mean size.", "method": "Plane-wave PAW DFT in our DFT code. rev-vdW-DF2 made the structures and vibrations, from starts that learned potentials proposed, and r²SCAN+rVV10, optB88-vdW and RPBE are single points on those structures. optB88-vdW is close kin to rev-vdW-DF2, so their agreement shows little. RPBE has no dispersion, so it binds large fragments too weakly, to the slab and to each other. A star marks what is adsorbed. Energies are electronic, with no zero-point energy unless they say so. PET-MAD ran with D3 dispersion. The slab is Ir48Si48, with its lowest 48 atoms held, in a cell of 1.57 nm² by 25 Å, with a dipole correction. Its k-mesh is 2×2 shifted for structures and 2×2 shifted for energies, which are extrapolated from a Gaussian smearing of 0.2 eV. Each energy had a search for lower electronic states. rev-vdW-DF2's also tested for a magnet, and the other methods have spin only where it found one. In a bond or a structure the slab's atoms are marked (s) and the layer's (l), and z is from the slab's highest atom under the layer alone. Atoms count as bonded within 1.22 times the sum of their covalent radii plus 0.1 Å, and hollows of different stacking aren't told apart. Wavenumbers are with the slab held still, so by the reduced mass the stretch of a bond to one of its atoms is too low, by up to about half where that atom is much the lighter. The layer is held still too, so the stretch of a heavy atom's bond to one of its light atoms can be several times too low. The layer serves as the surface. Its atoms stay near their places in the lowest arrangement found in which all touch the slab, and none of the slab's moves by over about 1.8 Å. Each energy is taken against that layer alone. Whatever the equation names is added to the whole layer. Whether such a layer would form, or last at a process's temperature, isn't tested here.", "the_layer_alone_in_rev-vdW-DF2": {"copies_by_their_bonds": {"Ir to 1 Si": 10, "Ir to 1 Ir and 2 Si": 6, "no bond to the slab": 4, "Ir to 1 Ir": 2, "Ir to 1 Ir and 1 Si": 2, "Ir to 2 Ir and 1 Si": 2, "Ir to 4 Ir and 2 Si": 2, "Ir to 4 Ir and 3 Si": 2}, "contacts_of_bonding_length_between_copies": {"Ir–Ir": 92}}, "known_errors": ["Against 9 binding energies of H, O and small molecules on Ru, Rh and Ir, derived from measurements, the mean absolute error was 0.33 eV (29% of the mean size) in rev-vdW-DF2, 0.49 (43%) in r²SCAN+rVV10, 0.33 (29%) in optB88-vdW and 0.29 (25%) in RPBE. In rev-vdW-DF2, all of them were too strong. RPBE's error is mostly that of NH₃ and two alkanes, which it binds too weakly or not at all. In rev-vdW-DF2, 7 differences between them of over 0.2 eV (0.61 on average) were 25% off, and 100% had the right sign. So rev-vdW-DF2 missed our pass mark (0.2 eV and 25%, with differences under 50% off and 85% right in sign). Trends between faces are barely tested. No measured case had a halogen, a precursor or a large ligand, or was on Mo or a compound.", "That check is of clean faces. Among spectators only two values were checked, water's binding among O on Ru and CO's barrier to burning among O on Rh (with 0.44 of a layer, against the measured 0.5), and the mean absolute error was 0.18 eV (20% of the mean size) in rev-vdW-DF2, 0.33 (37%) in r²SCAN+rVV10, 0.18 (21%) in optB88-vdW and 0.27 (30%) in RPBE. These are too few for a pass.", "A lower arrangement may exist. A fragment that is no step's reactant has seldom had such a start.", "Of 161 random states and tops on covered faces, a search twice as long from another seed found one lower by over 0.1 eV for 29 (18%), by 1.12 eV at most, and only a higher one for 25. It found one for 1 of the 2 that had none.", "In 14 random cases with no spin in the narrower cells, VASP's r²SCAN+rVV10 gave the saddles' heights over their two ends within 0.008 eV of this program's on average (1.0% of their mean size), and 0.04 eV at worst."], "search": "The learned potential PET-MAD relaxed 32 starts. Another learned potential relaxed the lowest again, with more starts. DFT relaxed 5 of the proposed structures.", "reaction": "0.5 H2(g) → H*", "its_energy_eV": {"covered": {"rev-vdW-DF2": -0.71, "r²SCAN+rVV10": -0.79, "optB88-vdW": -0.72, "RPBE": -0.6, "range": "0.19 eV, 27% of their mean size (0.08 eV without RPBE)", "signs": "agree"}, "clean": {"rev-vdW-DF2": -0.36, "r²SCAN+rVV10": -0.53, "optB88-vdW": -0.29, "RPBE": -0.23}}, "rise_from_the_clean_face_eV": {"rev-vdW-DF2": -0.34, "r²SCAN+rVV10": -0.26, "optB88-vdW": -0.43, "RPBE": -0.37, "range": "0.17 eV, 49% of their mean size (0.17 eV without RPBE)", "signs": "agree"}, "in_rev-vdW-DF2": {"bonded": "H to 1 Ir", "bonded_on_the_clean_face": "H to 1 Ir", "bonds_to_the_slab_Å": {"H1–Ir(l)": [1.58]}, "bader_charge_e": -0.03, "work_function_eV": {"the_layer_alone": 5.57, "with_it": 5.55}, "wavenumbers_cm-1": "249 403 2199", "structure_Å": "H1 0.00 0.00 3.54; Ir(l) 0.09 -0.26 1.98"}, "run_times": ["a search for a fragment's layers with the learned potential PET-MAD (132 atoms): 4,849 s on 16 vCPUs (AMD EPYC).", "anneals by molecular dynamics, and relaxations with a learned potential, and not DFT (126 atoms): 136 s on one shared H100.", "relaxations with a learned potential, and not DFT, 2 runs (126 to 127 atoms): 2 to 5 s each on one shared H100.", "rev-vdW-DF2 relaxation of a slab in our DFT code, 10 runs (126 to 127 atoms): 204 to 2,391 s each on 16 vCPUs (AMD EPYC, Intel Xeon).", "rev-vdW-DF2 single point on a slab in our DFT code, with a search for lower electronic states, 4 runs (126 to 127 atoms): 58 to 546 s each on 16 vCPUs (AMD EPYC, Intel Xeon).", "a search for a fragment's poses with the learned potential PET-MAD (127 atoms): 94 s on 16 vCPUs (Intel Xeon).", "r²SCAN+rVV10 single point on a slab in our DFT code, with a search for lower electronic states, 2 runs (126 to 127 atoms): 198 to 339 s each on 16 vCPUs (AMD EPYC).", "optB88-vdW single point on a slab in our DFT code, with a search for lower electronic states, 2 runs (126 to 127 atoms): 53 to 82 s each on 16 vCPUs (AMD EPYC).", "RPBE single point on a slab in our DFT code, with a search for lower electronic states, 2 runs (126 to 127 atoms): 42 to 68 s each on 16 vCPUs (AMD EPYC).", "rev-vdW-DF2 force constants of an adsorbate by finite differences in our DFT code (127 atoms): 219 s on 16 vCPUs (AMD EPYC)."]}